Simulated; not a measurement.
{"formula": "AgCuP2O6", "space_group": "C2/c", "property": "lattice thermal conductivity", "of": {"temperature_K": 300}, "method": {"name": "harmonic phonons by finite displacements in r²SCAN", "program": "Our DFT code for the forces and phonopy 4.13 for the interpolation, with our own scripts for the force constants and sums", "known_error": "In our tests of r²SCAN, 11 of 136 crystals with a measured structure had an imaginary mode, and in 7 crystals whose lowest mode was at 20i to 73i cm⁻¹, VASP's lay within 9 cm⁻¹ of it."}, "notes": ["Wavevectors q are in the reciprocal axes of the conventional cell.", "The remaining notes are on the crystal's structure and ground state.", "r²SCAN binds monovalent Cu in oxides too weakly against divalent Cu and the metal, by about 0.1 eV for each Cu atom in our test against measurement. So it makes Cu₂O unstable against CuO and Cu, though the real one is stable.", "r²SCAN puts Cu's and Ag's filled d levels too high, so such a compound's gap is typically 0.8 to 1.5 eV too narrow, and can close."], "values": {"conductivity_W_per_m_K": null}, "structure": {"cell": {"a": 10.703, "b": 10.682, "c": 4.721, "beta": 106.02}, "sites": [["Ag", "4e", 0, 0.1127, 0.25], ["Cu", "4e", 0, 0.7195, 0.25], ["P", "8f", 0.2093, 0.4187, 0.2155], ["O", "8f", 0.1307, 0.3043, 0.1038], ["O", "8f", 0.1465, 0.0898, 0.7051], ["O", "8f", 0.16, 0.4675, 0.4871]], "relaxed_in": "r²SCAN", "starting_structure": "a calculated one from the Alexandria database"}, "ground_state": {"method": "r²SCAN", "program": "our DFT code", "energy_above_hull_meV_per_atom": 83, "magnetic_order": "none"}, "notes_on_the_results": {"notes": ["No conductivity was calculated, since the Boltzmann equation needs every phonon to be real.", "There are imaginary modes at 2 of the 6 wavevectors that were calculated. The lowest calculated mode is 28i cm⁻¹ at the zone-boundary point q = (1, 0, 0). It has 35% of its kinetic energy on Ag, 29% on O, 18% on P and 18% on Cu. So the crystal would distort at 0 K, unless zero-point motion prevents it. Heat can make such a structure stable, which harmonic phonons can't show."]}, "run_times": {"this_property": ["Our DFT code, r²SCAN single point (20 atoms, 96 k-points): 37 s on 4 vCPUs (Intel Xeon).", "Our DFT code, r²SCAN single point, 140 runs: from 8 s (20 atoms, 96 k-points) to 91 s (40 atoms, 48 k-points) on 16 vCPUs, summing to 70 min.", "Our DFT code, r²SCAN DFPT permittivity and Born charges with their ground state (20 atoms, 75 k-points, further k-points of its own for the field's response): 29 s on 16 vCPUs (AMD EPYC).", "phonopy, phonon spectrum and thermal properties from given force constants (20 atoms): 8 s on 4 vCPUs (AMD EPYC).", "phonopy, phonon density of states from given force constants (20 atoms): 4 s on 4 vCPUs (AMD EPYC).", "Together these used 19 vCPU-hours."]}}